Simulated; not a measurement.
{"material": "rutile TiO₂ with 2 Ga for Ti and 1 O vacancy in 8 formula units, in the lowest arrangement found, as a (001) film at 0% biaxial strain", "wanted": "its permittivity, soft modes and gap, as a capacitor's dielectric", "series": ["rutile TiO₂ with 2 M for Ti and 1 O vacancy in 8 formula units, in the lowest arrangement found, as a (001) film at 0% biaxial strain: M changes", "rutile TiO₂ with 2 Ga for Ti and 1 O vacancy in 8 formula units, in the lowest arrangement found, as a (hkl) film at 0% biaxial strain: the film's plane changes", "rutile TiO₂ with 2 Ga for Ti and 1 O vacancy in 8 formula units, in the lowest arrangement found, as a (001) film under biaxial strain: the strain changes"], "method": "Plane-wave PAW DFT in VASP 6.6.1 (a patched build, r10), at 0 K and without spin, in a neutral periodic cell, Ti₆Ga₂O₁₅. It has a cutoff of 600 eV, mostly the GW potentials, a correction for Pulay stress, and 16 k-points, moved a quarter of a step off Γ. The learned potential PET-MAD relaxed all 16 distinct arrangements of the added and missing atoms, and the film keeps the stress-free cell's. It then searched for distortions from 33 shaken starts, and PBEsol relaxed its lowest minimum. The arrangements had two searches, of which the second and longer favoured symmetric ones, and replaced the first only if PBEsol put it 3 meV per formula unit lower. As the cell repeats, its added Ga atoms form endless rows of sites under 4.7 Å apart. Each functional relaxed the atoms and the lattice itself, and went on downhill wherever a vibration at Γ was unstable, alone or with a strain, whose stiffness was taken from the learned potential. So only distortions with this cell's period were tried. The film is a bulk cell with no surfaces, which can stretch and shear out of its plane. Its strain is counted from the stress-free cell's lattice in the same functional, with the shear that its dopants' order gives it, and is positive in tension. Force constants are by central differences: along all 66 directions in PBEsol, and along the soft and polar ones (14 in r²SCAN+rVV10 and 12 in the LDA) in the others, with PBEsol's between the rest. Optical permittivities and Born charges are by perturbation theory, which VASP doesn't have for meta-GGAs. So each permittivity that is labelled r²SCAN+rVV10 has that functional's structure and forces, but PBEsol's optical part and Born charges on that structure. For fields of 1 MV/cm, the atoms are relaxed at fixed strain under the field's forces on their zero-field Born charges, with the symmetry that the field leaves. Gaps are on a finer mesh through Γ. A hybrid's is for the r²SCAN+rVV10 structure, as PBEsol's gap there plus the hybrid's change from it on a coarse mesh. The dielectric-dependent hybrid is PBE0 with its share of exact exchange set to 1 over PBEsol's mean optical permittivity there. In r²SCAN+rVV10 the force on an atom of Ga has a numerical ripple as it crosses the real-space grid. That was measured by sliding the whole crystal rigidly, at one k-point, and taken off the force constants, though some of it remains in the structure and in the values in a field. ", "definitions": "Permittivities are relative and at fixed strain, for one domain with classical ions at 0 K, and have no part from moving walls, hopping defects or carriers. a, b and c are the conventional axes of the ideal rutile structure, as this cell deforms them. Where it shears them, values along a, b and c are along the three perpendicular directions that lie nearest to them. A mean is a third of the trace. A numerical range is for every force constant being 0.1 eV/Å² stiffer or softer, and a permittivity is given as over a value where a direction that carries a dipole is too flat to resolve. The permittivity between two fields is the change in electric displacement over the change in field, each applied to the relaxed cell. An axis's soft mode is the lowest transverse vibration that gives at least a tenth of the ions' permittivity along it, or else the one that gives most. Where several give about a tenth, a slight change in the forces can change which that is. Even with no strain, a film's plane can split equal vibrations, and so their share. A negative frequency is an imaginary one. A polar distortion is one that allows a polarisation which the ions on their ideal sites wouldn't, and may be only a dopant's off-centring. Shifts are from the nearest ideal sites, less the anions' mean shift. Their polarisation has no part from the electrons, and includes that of the atoms that move around a dopant or vacancy, which isn't ferroelectricity. Space groups hold within 0.012 Å, and coordinations are Hoppe's effective ones. A cell's framework is the bonds of the cations on Ti's sites, up to 1.3 times each one's mean length. The cell counts as its phase while it keeps most of the ideal framework's bonds, gains few others, and keeps roughly its shape, so it may be tilted, distorted, or rebuilt around a dopant.", "known_errors": ["Against measurements, where the first method is judged by marks that were set beforehand. In these checks alone, a cell with any polar distortion counts as having a 1/ε of 0, since none of the measured crystals is ferroelectric.", "1/ε of rutile, anatase, SnO₂ and GeO₂ at room temperature, in r²SCAN+rVV10, PBEsol and the LDA: 7 values are off by a mean 27%, 31% and 21%, or with signs −23%, −31% and −19% (mark 20%). That misses.", "1/ε of rutile, titanates and BaZrO₃ under 50 K, in r²SCAN+rVV10, PBEsol and the LDA: 6 values are off by a mean 32%, 49% and 31%, or with signs −27%, −49% and −2.7% (mark 20%). That misses.", "1/ε between undoped oxides or their axes, in r²SCAN+rVV10, PBEsol and the LDA: 20 changes are off by 23%, 24% and 26% of their mean size (mark 50%); the sign is right in 20, 20 and 20 of 20 (mark 80%). That passes. Scored again afterwards, with each polar cell's own permittivity: 20 changes are off by 24%, 26% and 26% of their mean size; the sign is right in 20, 19 and 20 of 20.", "1/ε with doping or alloying, in rutile, perovskites and MgO, where Al in rutile has only a sign, in r²SCAN+rVV10, PBEsol and the LDA: 7 changes are off by 132%, 122% and 136% of their mean size (mark 50%); the sign is right in 8, 5 and 7 of 10 (mark 80%). That misses. Scored again afterwards, with each polar cell's own permittivity: 7 changes are off by 62%, 72% and 63% of their mean size; the sign is right in 8, 6 and 7 of 10.", "Anatase's soft mode under strain, with no measurement on strained rutile, in r²SCAN+rVV10, PBEsol and the LDA: 3 changes are off by 113%, 121% and 62% of their mean size (mark 50%); the sign is right in 3, 3 and 3 of 3 (mark 100%). That misses.", "SrTiO₃'s permittivity between ±1 MV/cm at room temperature, from a fit that is probably extrapolated, and which of two directions in rutile a field lowers more, in r²SCAN+rVV10, PBEsol and the LDA: 1 value is off by 39%, 54% and 17%, or with signs 39%, 54% and 17% (mark 30%); the sign is right in 1, 1 and 1 of 1 (mark 100%). That misses.", "Undoped oxides' soft modes at room temperature, in r²SCAN+rVV10, PBEsol and the LDA: 11 values are off by a mean 17%, 27% and 15%, or with signs −14%, −27% and −9% (mark 15%). That misses.", "Lattice constants from rutile to RuO₂, IrO₂ and SnO₂, in r²SCAN+rVV10, PBEsol and the LDA: 6 changes are off by 10%, 17% and 16% of their mean size (mark 20%); the sign is right in 6, 6 and 6 of 6 (mark 100%). That passes.", "Undoped oxides' lattice constants at room temperature, in r²SCAN+rVV10, PBEsol and the LDA: 12 values are off by a mean 0.2%, 0.3% and 1.2%, or with signs −0.2%, −0.3% and −1.2% (mark 0.5%). That passes.", "Undoped oxides' optical permittivity, which for the first method is PBEsol's on its structure, in r²SCAN+rVV10, PBEsol and the LDA: 7 values are off by a mean 15%, 16% and 15%, or with signs 15%, 16% and 15% (mark 10%). That misses.", "Undoped oxides' gaps, mostly optical ones, in HSE06, the dielectric-dependent hybrid, r²SCAN+rVV10, PBEsol and the LDA: 18 values are off by a mean 8%, 6%, 29%, 42% and 40%, or with signs −2.6%, 3.0%, −29%, −42% and −40% (mark 10%); 11 changes are off by 38%, 20%, 38%, 48% and 43% of their mean size (mark 50%); the sign is right in 10, 11, 10, 9 and 10 of 11 (mark 80%). That passes.", "Undoped rutile TiO₂ is much too soft here. Its permittivity in r²SCAN+rVV10 is about 270 along a and 440 along c, against a measured 90 and 167 at room temperature, and 115 and 251 at 4 K (Samara and Peercy). So it probably turns polar too readily with strain or dopants. In PBEsol even the stress-free crystal distorts, by its vibration at (½, ½, ¼), which the real one doesn't.", "A ferroelectric cell's permittivity is that of one frozen domain. So a dopant or strain that makes it more polar can lower it here, and yet raise it at room temperature, by bringing the Curie point nearer. No such permittivity has a check against measurements.", "A finer k-mesh moved a soft mode's force constant by up to 0.1 eV/Å² in rutile, anatase and SrTiO₃, which is about 3% of a permittivity of 100, and 30% of one of 1,000. Equivalent axes can differ by as much. Four cases were repeated whole on finer meshes, which moved their gaps by under 1%.", "In the first 63 repeats in Quantum ESPRESSO, with other potentials, PBEsol's 1/ε differed by a median 3%. Soft crystals differed more: KTaO₃'s permittivity was about 330 here and 2,500 there, and BaO's 109 and 75.", "A doped cell is one arrangement, and not an average over them. So the arrangement, and the cell's shape, can decide the sign of a change, and of a trend with the share.", "The learned potential slightly favours polar forms. Of the first 135 cells that were searched again from another seed, two ended lower, by 1 and 4 meV per formula unit. "], "doubts": ["Some of these results are doubtful; see the notes after them."], "static_permittivity_normal_to_the_film": {"PBEsol": 59.3, "LDA": 52.8}, "principal_static_permittivities": {"PBEsol": [56.2, 93.5, 135], "LDA": [50.8, 81.7, 177]}, "normal to the film": {"static_permittivity's_numerical_range": {"PBEsol": [58.1, 60.6], "LDA": [52.0, 53.6]}, "permittivity_between_fields_of_±1_MV_per_cm": {"PBEsol": 59.2, "LDA": 52.6}, "polarisation_gained_in_each_field_uC_per_cm2": {"PBEsol": [5.07, 5.24], "LDA": [4.52, 4.6]}, "energy_stored_in_each_field_J_per_cm3": {"PBEsol": [2.51, 2.62], "LDA": [2.24, 2.29]}}, "its_share_of_the_ions'_permittivity": {"PBEsol": [0.16, 0.35, 0.23], "LDA": [0.41, 0.41, 0.14]}, "the_cell's_lowest_and_highest_optical_vibration_per_cm": {"PBEsol": [61, 834]}, "gap_eV": {"PBEsol": 2.07, "LDA": 2.03, "HSE06": 3.69, "dielectric-dependent hybrid": 3.54}, "dielectric-dependent_hybrid's_share_of_exact_exchange": 0.156, "space_group": {"r²SCAN+rVV10": "Cm, whose arrangement is itself polar", "PBEsol": "P1, with a polar distortion", "LDA": "Cm, whose arrangement is itself polar"}, "a_b_c_A": {"PBEsol": [4.593, 4.596, 2.968], "LDA": [4.55, 4.55, 2.946]}, "angles_deg": {"PBEsol": [89.8, 89.8, 88.1], "LDA": [89.8, 89.8, 88.2]}, "volume_per_formula_unit_A3": {"PBEsol": 31.32, "LDA": 30.48}, "polarisation_of_the_ions'_shifts_by_formal_charges_uC_per_cm2": {"PBEsol": 12.9, "LDA": 12.1}, "as_a_film": {"energy_over_the_stress-free_cell_meV_per_formula_unit": {"PBEsol": 0.0, "LDA": 0.0}}, "changes": {"from": "rutile TiO₂ with 2 Ga for Ti and 1 O vacancy in 8 formula units, in the lowest arrangement found, stress-free", "the gap, in eV": {"PBEsol": 0.0, "LDA": 0.0, "HSE06": 0.0, "dielectric-dependent hybrid": 0.0, "methods_agree_on_the_sign": "too close to tell"}}, "a_further_search": "A search three times as long as the first, from another seed, ended no more than 0.5 meV per formula unit lower in PBEsol.", "notes_on_the_results": {"doubts": ["The cell has a polar distortion in PBEsol but not in r²SCAN+rVV10 and the LDA, so their static permittivities may lie on opposite sides of a polar instability.", "In PBEsol the cell is polar, so its permittivity may be a frozen ferroelectric's, and far from that at room temperature."]}, "run_times": ["a search with the learned potential PET-MAD, 3 runs (23 atoms): 72 to 142 s each on 16 vCPUs (AMD EPYC, Intel Xeon).", "a search with the learned potential PET-MAD (23 atoms): 175 s on 32 vCPUs (AMD EPYC).", "PBEsol relaxation in VASP, 12 runs (23 atoms): 170 to 576 s each on 16 vCPUs (AMD EPYC, Intel Xeon).", "PBEsol forces on displaced atoms in VASP, 20 runs (23 atoms): 584 to 1,737 s each on 16 vCPUs (AMD EPYC, Intel Xeon).", "r²SCAN+rVV10 relaxation in VASP, 4 runs (23 atoms): 1,255 to 1,540 s each on 16 vCPUs (AMD EPYC).", "PBEsol permittivity and Born charges by perturbation theory in VASP, 4 runs (23 atoms): 831 to 1,262 s each on 16 vCPUs (AMD EPYC, Intel Xeon).", "r²SCAN+rVV10 forces on displaced atoms in VASP, 14 runs (23 atoms): 464 to 1,216 s each on 16 vCPUs (AMD EPYC, Intel Xeon).", "r²SCAN+rVV10 forces on a crystal that slides across the grid in VASP, 4 runs (23 atoms): 253 to 1,000 s each on 16 vCPUs (AMD EPYC).", "r²SCAN+rVV10 relaxation under constant forces in VASP, 6 runs (23 atoms): 1,283 to 1,946 s each on 16 vCPUs (AMD EPYC).", "PBEsol relaxation under constant forces in VASP, 4 runs (23 atoms): 209 to 706 s each on 16 vCPUs (AMD EPYC, Intel Xeon).", "LDA relaxation in VASP, 2 runs (23 atoms): 415 to 571 s each on 16 vCPUs (AMD EPYC).", "LDA forces on displaced atoms in VASP, 2 runs (23 atoms): 1,053 to 1,104 s each on 16 vCPUs (AMD EPYC).", "LDA permittivity and Born charges by perturbation theory in VASP, 2 runs (23 atoms): 772 to 934 s each on 16 vCPUs (AMD EPYC).", "LDA relaxation under constant forces in VASP, 4 runs (23 atoms): 223 to 398 s each on 16 vCPUs (AMD EPYC).", "r²SCAN+rVV10 levels on a fine mesh in VASP (23 atoms): 531 s on 16 vCPUs (AMD EPYC).", "PBEsol levels on a fine mesh in VASP, 3 runs (23 atoms): 160 to 250 s each on 16 vCPUs (AMD EPYC, Intel Xeon).", "LDA levels on a fine mesh in VASP (23 atoms): 206 s on 16 vCPUs (Intel Xeon).", "HSE06 single point in VASP, 2 runs (23 atoms): 617 to 778 s each on 32 vCPUs (AMD EPYC).", "dielectric-dependent hybrid single point in VASP (23 atoms): 500 s on 32 vCPUs (AMD EPYC).", "r²SCAN+rVV10 permittivity and Born charges in finite fields in VASP (23 atoms): 924 s on 32 vCPUs (AMD EPYC)."]}